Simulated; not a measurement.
{"formula": "Ba2Cu3VS6", "space_group": "C2/c", "property": "large polarons", "method": {"name": "r²SCAN, by Fröhlich's model and Feynman's solution of it, from the band masses, the Born charges and the vibrations at Γ", "program": "dft", "known_error": "In our tests on six simple semiconductors and halides, the electrons' coupling lay within 20% of the value that follows from measurements in five (listed by Devreese, arXiv:cond-mat/0004497) and was half of it in CuCl (whose measured phonon we took from memory), and holes, edges of d or f bands and compounds of Pb, Bi or Po weren't tested."}, "notes": ["Masses are in electron masses, at the polar phonons' energy from each band edge, and α is the Fröhlich coupling. The model leaves out short-range forces, which can trap a carrier whatever its α.", "Here k is in the reciprocal vectors of the cell that is given.", "The remaining notes are on the crystal's structure and ground state.", "r²SCAN puts Cu's and Ag's filled d levels too high, so such a compound's gap is typically 0.6 to 1.1 eV too narrow, and can close."], "caution": "Some of these results are doubtful; see the notes after them.", "values": {"electron_frohlich_coupling": 3.48, "electron_polaron_binding_meV": 63, "electron_polaron_mass_m_e": 6.3, "hole_frohlich_coupling": 2.61, "hole_polaron_binding_meV": 46, "hole_polaron_mass_m_e": 2.3, "mean_longitudinal_polar_phonon_meV": 17}, "structure": {"cell": {"a": 15.148, "b": 8.961, "c": 10.634, "beta": 133.05}, "sites": [["Ba", "8f", 0.1819, 0.0334, 0.0571], ["Cu", "4e", 0, 0.6651, 0.25], ["Cu", "8f", 0.0103, 0.3348, 0.508], ["V", "4e", 0, 0.3609, 0.25], ["S", "8f", 0.1139, 0.5005, 0.9812], ["S", "8f", 0.1214, 0.1871, 0.7399], ["S", "8f", 0.1209, 0.2268, 0.2554]], "relaxed_in": "r²SCAN", "starting_structure": "a calculated one from the Materials Project"}, "ground_state": {"method": "r²SCAN", "program": "dft", "energy_above_hull_meV_per_atom": 23, "magnetic_order": "none"}, "notes_on_the_results": {"notes": ["ε∞ is 7.98 and ε₀ is 18.3, and 1/ε∞ − 1/ε₀, as a mean over directions, is 0.0704. The longitudinal polar modes that screen most lie between 10 and 41 meV. One mean stands for them only roughly.", "Electrons, at a point near k = (0, 0.61, 0): the conductivity mass is 2.9, and α uses ⟨√m⟩² = 2.9. Summed over the polar modes, α is 3.48, and with a mean phonon of 17 meV the length √(ħ/2mω) is 8.7 Å. The polaron is bound by 63.3 meV, and its mass is 6.3.", "Holes, at a point near k = (0.53, 0, −0.05): the conductivity mass is 1.2, and α uses ⟨√m⟩² = 1.5. Summed over the polar modes, α is 2.61, and with a mean phonon of 17 meV the length √(ħ/2mω) is 12.4 Å. The polaron is bound by 45.8 meV, and its mass is 2.3. With the band's anisotropy, the coupling is taken to add to the polaron's mass as α = 2.95 would in a round band. By direction and band, the masses run from about 0.74 to 5.9 or more, so one mass stands for them only roughly. Another valley at a point near k = (0.55, 0.44, −0.5), 0.11 eV further from the gap, is left out.", "With so narrow a calculated gap, ε∞ and a light band's mass can be far off, and the polarons' values with them."]}, "run_times": {"this_property": ["r²SCAN DFPT Γ-point phonons, permittivity and Born charges with their ground state (24 atoms, 45 k-points, further k-points of its own for the field's response): 2.7 min on 16 vCPUs (AMD EPYC).", "r²SCAN single point with band energies, 7 runs (24 atoms, 45 k-points): from 11 s (bands at 1 k-point) to 71 s (bands at 197 k-points) on 16 vCPUs (AMD EPYC), summing to 3.3 min.", "Together these used 96 vCPU-minutes."]}}